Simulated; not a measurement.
{"formula": "La2YScSe6", "space_group": "P2_1/c", "property": "relaxed structure and formation energy", "method": {"name": "r²SCAN+rVV10", "program": "dft"}, "notes": ["A learned potential took the relaxation's first steps, and DFT finished it. No distortion of lower symmetry was looked for, except any that an order of spins or orbitals brings, so the crystal may be unstable against one.", "The hull is built from a list of measured and predicted phases of these elements, in the same method. Most of those were relaxed by a learned potential and then loosely by DFT, which in a few left the potential's cell as it was.", "In our tests the cohesive energies of 22 transition metals missed by 0.4 eV per atom on average, and a compound carries its elements' errors in proportion.", "A label such as Se1 counts that element's sites, in the structure's order.", "Our list of phases has no other structure of this formula, so none was compared.", "The gap in r²SCAN+rVV10 is typically 20 to 30% too narrow, by our tests."], "values": {"formation_energy_eV_per_atom": -2.225, "energy_above_hull_meV_per_atom": 15, "cohesive_energy_eV_per_atom": 5.55, "band_gap_eV": 1.87, "gap_is_direct": true, "least_direct_gap_eV": 1.87, "density_g_per_cm3": 5.48, "volume_Å3_per_atom": 26.82, "magnetic_order": "none", "dimensions_of_bonding": 3, "is_polar": false, "nearest_neighbours_Å": {"Sc–Se": 2.67, "Y–Se": 2.8, "La–Se": 2.99}, "neighbours": {"La": "8 Se at 2.99 to 3.62 Å [1 more Se at 4.24 Å]", "Y": "6 Se (4 at 2.80 and 2 at 2.83 Å) [YSe₆ octahedron]", "Sc": "6 Se (4 at 2.67 and 2 at 2.71 Å) [ScSe₆ octahedron]", "Se1": "1 Sc at 2.67 Å, 1 Y at 2.80 Å and 2 La at 2.99 Å", "Se2": "1 Sc at 2.67 Å, 1 Y at 2.83 Å and 3 La (1 at 3.03, 1 at 3.18 and 1 at 3.62 Å)", "Se3": "1 Sc at 2.71 Å, 1 Y at 2.80 Å and 3 La (1 at 3.04, 1 at 3.18 and 1 at 3.55 Å)"}, "shortest_distances_of_other_pairs_Å": {"La–Sc": 3.96, "La–Y": 3.99}, "lowest_mixture_of_other_formulas": [{"formula": "La3ScSe6", "space_group": "Pnnm", "share_of_atoms": 0.333, "formation_energy_eV_per_atom": -2.281, "structure_is_by_analogy": true}, {"formula": "LaScSe3", "space_group": "Pnma", "share_of_atoms": 0.333, "formation_energy_eV_per_atom": -2.188, "structure_is_from": "our own calculations"}, {"formula": "LaY3Se6", "space_group": "P2_1/m", "share_of_atoms": 0.333, "formation_energy_eV_per_atom": -2.25, "structure_is_by_analogy": true}], "energy_above_that_mixture_meV_per_atom": 15}, "structure": {"cell": {"a": 6.877, "b": 7.649, "c": 12.235, "beta": 123.53}, "sites": [["La", "4e", 0.2924, 0.1023, 0.752], ["Y", "2a", 0, 0, 0], ["Sc", "2d", 0.5, 0, 0.5], ["Se", "4e", 0.1214, 0.041, 0.2575], ["Se", "4e", 0.2432, 0.6792, 0.0643], ["Se", "4e", 0.3993, 0.1901, 0.0654]], "relaxed_in": "r²SCAN+rVV10", "before_relaxation": {"source": "a calculated one from the Alexandria database", "space_group": "P2_1/c", "cell": {"a": 6.937, "b": 7.681, "c": 12.318, "beta": 123.43}, "sites": [["La", "4e", 0.2939, 0.1031, 0.7527], ["Y", "2a", 0, 0, 0], ["Sc", "2d", 0.5, 0, 0.5], ["Se", "4e", 0.1199, 0.0418, 0.2578], ["Se", "4e", 0.2471, 0.6794, 0.0663], ["Se", "4e", 0.3991, 0.1903, 0.0666]]}}, "notes_on_the_results": {"notes": ["Through its 8 Se, La shares faces with 1 Y and 1 Sc, edges with 4 La, 2 Y and 2 Sc, and corners with 6 La, 1 Y and 1 Sc. Through its 6 Se, Y shares faces with 2 La, edges with 4 La, and corners with 2 La and 6 Sc. Through its 6 Se, Sc shares faces with 2 La, edges with 4 La, and corners with 2 La and 6 Y.", "The formation energy is relative to double hcp La, hcp Y (ferromagnetic in r²SCAN+rVV10, unlike the real metal; the moments lower that metal by about 40 meV per Y atom), hcp Sc (ferromagnetic in r²SCAN+rVV10, unlike the real metal; the moments lower that metal by about 40 meV per Sc atom) and trigonal Se.", "The relaxed crystal is itself among the listed phases, one from Alexandria.", "No moments survive from a start with parallel spins.", "The band gap is direct, at Γ."], "on_the_method": {"known_error": "On compounds with a large volume per atom in our tests, it missed measured formation enthalpies by 0.06 eV per atom and volumes by 1.7% on average. Its competing phases and elements may have used any of our builds. Put on one zero, their energies agreed within 0.13 meV per atom in nine of ten, but about one magnetic run in fifty ended in another state."}}, "run_times": {"relaxation_and_ground_state": ["The learned potential PET-MAD, first guess at the structure, which DFT may not use (20 atoms): 14 s on 4 vCPUs (Intel Xeon).", "r²SCAN+rVV10 single point, 2 runs (20 atoms): 13 s (24 k-points, spin-polarised) and 16 s (72 k-points) on 16 vCPUs (AMD EPYC).", "r²SCAN+rVV10 relaxation (20 atoms, 24 k-points, 5 steps): 15 s on 16 vCPUs (AMD EPYC).", "r²SCAN+rVV10 single point with band energies, 2 runs (20 atoms, 24 k-points): 11 s (bands at 5 k-points) and 19 s (bands at 53 k-points) on 16 vCPUs (AMD EPYC).", "Together these used 21 vCPU-minutes."]}}